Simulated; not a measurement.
{"formula": "La4GaPS2", "space_group": "P2/m", "property": "optical response and colour of a metal", "method": {"name": "r²SCAN+rVV10", "program": "dft", "known_error": "In our tests on 21 metals, its reflectance near 633 nm missed the measured one by 4 percentage points in the median, but by 19 to 28 in copper, TiN and AuAl₂, and in an earlier test by 38 in VN."}, "notes": ["The spectrum is that of independent particles, without local fields or spin–orbit coupling. The free electrons' damping isn't calculated, but taken as 0.1 eV. The transitions between bands are smeared by 0.1 eV, and their lifetimes, which would smooth peaks and dips, are left out.", "A reflectance is a flat surface's at normal incidence, and the colour is that of its mirror reflection in daylight. They and ε are means over polarisations. The film is free-standing and has that mean ε, and the sunlight is AM1.5G. The sphere is far smaller than the wavelength, and a value for a range is a mean over photon energy.", "r²SCAN+rVV10 misplaces the f levels of La, so the transitions from or to them are unreliable.", "The lowest plasmon is taken as the first energy at which ε₁ rises through zero with an ε₂ under 2, or under 5 if that zero is sharp. The strongest peak of energy loss can lie far higher. Over 8 eV ε₁ often grazes zero, so the plasmon can be many eV wide, and another zero could have counted. Its energy hasn't been tested against measurement."], "structure": {"cell": {"a": 7.406, "b": 4.199, "c": 7.441, "beta": 108.97}, "sites": [["La", "2m", 0.2472, 0, 0.7451], ["La", "2n", 0.2551, 0.5, 0.2571], ["Ga", "1a", 0, 0, 0], ["P", "1f", 0, 0.5, 0.5], ["S", "1e", 0.5, 0.5, 0], ["S", "1g", 0.5, 0, 0.5]], "relaxed_in": "r²SCAN+rVV10", "starting_structure": "a calculated one from the Alexandria database"}, "values": {"unscreened_plasma_energy_of_free_electrons_eV": 2.09, "least_unscreened_plasma_energy_over_polarisations_eV": 2.0, "polarisation_of_plasmon_and_onset": "none, as they are those of the mean ε", "lowest_plasmon_eV": 11.75, "interband_onset_eV": null, "reflectance_percent": {"450 nm": 28, "550 nm": 26, "633 nm": 31, "650 nm": 34}, "permittivity_at_633_nm": {"ε1": 0.86, "ε2": 6.1}, "interband_ε2": {"0.5 eV": 30, "0.75 eV": 29, "1 eV": 23, "1.25 eV": 15, "1.5 eV": 11, "2 eV": 5.7, "3 eV": 6.0, "5 eV": 6.1}, "colour_CIELAB": {"L*": 59, "a*": 3, "b*": -1, "C*": 3}, "sunlight_absorbed_by_an_opaque_piece_percent": 59, "daylight_through_a_10_nm_film_percent": 56, "width_of_hyperbolic_range_eV": 0.0, "absorption_of_a_small_sphere_in_water_um2_per_um3": {"400 to 700 nm": 20, "700 to 1350 nm": 11}, "mean_interband_ε2_from_800_to_2500_nm": 21}, "ground_state": {"method": "r²SCAN+rVV10", "program": "dft", "energy_above_hull_meV_per_atom": 84, "magnetic_order": "none"}, "notes_on_the_results": {"notes": ["The free electrons' plasma energy is 2.09 eV (2.2 nearly perpendicular to the ab plane, 2.1 at 6° from a and 2.0 along b). The mean ε₁ first rises through zero at 0.34 eV, but with an ε₂ of 40 that is too damped to count as a plasmon. The lowest zero that is sharp, or has little loss, is the plasmon at 11.75 eV.", "Up to 8 eV, the mean ε₂ of the transitions between bands has local peaks of 7.7 at 4.4 eV and 7.5 at 7.1 eV. It is already over 1 at 0.3 eV, the lowest energy that is looked at, so no onset is given. A clear window, in which it stays under 1 just above the plasmon, is looked for only where the plasmon lies under 5 eV.", "At 633 nm, by axis, ε is −0.19 + 6.3i at 29° from c, 1.2 + 5.4i along b and 1.6 + 6.5i at 10° from a. Depending on the polarisation, the reflectance runs from 28 to 35%, a contrast of 7 points.", "Between 0.5 and 5 eV, a small sphere of it in water absorbs with its most prominent peak at 3.08 eV, where its cross-section for each volume is 26 μm² per μm³ and ε is 2.0 + 6.1i for the polarisation that absorbs most. By 5 eV that cross-section has risen further, to 44. The sphere's plasmon needs ε₁ near −3.5 and a small ε₂.", "From 1.27 eV to 1.97 eV, ε₁ is negative for one polarisation and positive for another, and that is the widest of several such stretches. But to count as hyperbolic it has to be larger in size than ε₂ in both, and no such range is 0.05 eV wide. Within that stretch it comes nearest at 1.40 eV, where ε is −4.4 + 13i along b and 1.1 + 13i at 18° from a."]}, "run_times": {"this_property": ["r²SCAN+rVV10 single point with independent-particle optics (8 atoms, 294 k-points, 147-point k-mesh for the optics, 147 bands, k·p interpolation between the k-points): 24 s on 16 vCPUs (AMD EPYC)."]}}